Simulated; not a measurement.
{"formula": "Ca2CrN3", "space_group": "P-1", "property": "quasiparticle band gap", "method": {"name": "G₀W₀ from r²SCAN, without phonons or spin–orbit coupling", "program": "dft", "known_error": "In our tests on nine chalcogenides, nitrides and silicides of early transition metals, G₀W₀ from r²SCAN missed the measured gap by 0.15 eV on average, and was usually too wide."}, "notes": ["The DFT code gives the quasiparticle levels, and our own scripts extrapolate them in plane waves and k-points and interpolate them onto a denser mesh of k-points.", "Coordinates of k are in the reciprocal axes of the conventional cell."], "structure": {"cell": {"a": 5.528, "b": 5.698, "c": 6.299, "alpha": 72.66, "beta": 67.87, "gamma": 63.8}, "sites": [["Ca", "2i", 0.0882, 0.186, 0.1749], ["Ca", "2i", 0.3435, 0.5523, 0.3011], ["Cr", "2i", 0.3546, 0.0592, 0.6885], ["N", "2i", 0.1083, 0.3659, 0.7455], ["N", "2i", 0.3094, 0.9001, 0.4921], ["N", "2i", 0.406, 0.8289, 0.9248]], "relaxed_in": "r²SCAN", "starting_structure": "a measured one from the Crystallography Open Database"}, "values": {"band_gap_eV": 1.79, "gap_type": "indirect", "valence_top_at": "near k = (0.17, 0.4, −0.1)", "conduction_bottom_at": "near k = (0.09, −0.2, 0.2)", "least_direct_gap_eV": 1.88, "least_direct_gap_at": "near k = (0.02, −0.28, 0.18)", "numerical_error_eV": 0.07, "quasiparticle_weight_at_valence_top": 0.71, "quasiparticle_weight_at_conduction_bottom": 0.73, "gap_between_the_same_states_in_r²SCAN_eV": 1.02, "gap_between_the_same_states_with_bare_exchange_eV": 8.6}, "ground_state": {"method": "r²SCAN", "program": "dft", "energy_above_hull_meV_per_atom": 0, "band_gap_eV": 1.02, "magnetic_order": "none"}, "notes_on_the_results": {"notes": ["On 48 k-points, with the screening and the empty bands cut off at 100 eV, G₀W₀'s gap is an unconverged 1.73 eV. Extrapolating the mesh, from 18 and 48 points, changes that by 0.00 eV. Extrapolating the basis, by runs with harder PAW files and cutoffs of up to 260 eV on a coarser mesh, and by a remainder that is fitted to higher cutoffs in small cells, changes it by +0.06 eV. An edge lies between the mesh's points, where the correction is interpolated. The numerical error is about ±0.07 eV, mostly from the basis."]}, "run_times": {"this_property": ["G₀W₀@r²SCAN quasiparticle energies with their ground state, 5 runs (12 atoms): from 11 s (4 k-points, 419 bands, 100 eV screening cutoff) to 84 s (4 k-points, 1,599 bands, 260 eV screening cutoff) on 4 vCPUs (Intel Xeon), summing to 2.9 min.", "G₀W₀@r²SCAN quasiparticle energies with their ground state (12 atoms, 48 k-points, 419 bands, 100 eV screening cutoff): 29 s on 16 vCPUs (Intel Xeon).", "r²SCAN single point with band energies (12 atoms, 60 k-points, bands at 27 k-points): 18 s on 4 vCPUs (Intel Xeon).", "Together these used 21 vCPU-minutes."]}}